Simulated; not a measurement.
{"formula": "Rb2LiTiSb2", "space_group": "Ibam", "property": "relaxed structure and formation energy", "method": {"name": "r²SCAN+rVV10", "program": "dft"}, "notes": ["A learned potential took the relaxation's first steps, and DFT finished it. No distortion of lower symmetry was looked for, except any that an order of spins or orbitals brings, so the crystal may be unstable against one.", "The values with spin–orbit coupling rest on a further run, with no atom moved and the spins started along c. All the others leave it out.", "The hull is built from a list of measured and predicted phases of these elements, in the same method. Most of those were relaxed by a learned potential and then loosely by DFT, which in a few left the potential's cell as it was.", "In our tests the cohesive energies of 22 transition metals missed by 0.4 eV per atom on average, and a compound carries its elements' errors in proportion.", "Our list of phases has no other structure of this formula, so none was compared.", "Its gap is called direct or indirect in the zone of the magnetic cell, which is twice as large as the crystal's primitive cell and folds its bands.", "Without a U, the gap in r²SCAN+rVV10 of a compound with moments on an open d shell can be several times too narrow.", "r²SCAN+rVV10 can choose the wrong magnetic order, or give one to a crystal that really has none."], "values": {"formation_energy_eV_per_atom": -0.672, "energy_above_hull_meV_per_atom": 0, "cohesive_energy_eV_per_atom": 2.97, "band_gap_eV": 0.79, "gap_is_direct": true, "least_direct_gap_eV": 0.79, "density_g_per_cm3": 4.02, "volume_Å3_per_atom": 32.28, "magnetic_order": "antiferromagnetic", "kind_of_order_is_decided_in_this_method": true, "net_moment_μB_per_formula_unit": 0.0, "formation_energy_with_spin_orbit_eV_per_atom": -0.673, "band_gap_with_spin_orbit_eV": 0.78, "dimensions_of_bonding": 3, "is_polar": false, "nearest_neighbours_Å": {"Ti–Sb": 2.76, "Li–Sb": 2.93, "Rb–Li": 3.69}, "neighbours": {"Rb": "2 Li at 3.69 Å, 5 Sb at 3.69 to 3.84 Å, 2 Ti at 3.85 Å and 6 Rb (2 at 4.20, 2 at 4.24 and 2 at 4.62 Å) [1 more Sb at 4.37 Å]", "Li": "4 Sb at 2.93 Å, 2 Li at 3.40 Å, 2 Ti at 3.47 Å and 4 Rb at 3.69 Å", "Ti": "4 Sb at 2.76 Å, 2 Ti at 3.40 Å, 2 Li at 3.47 Å and 4 Rb at 3.85 Å", "Sb": "2 Ti at 2.76 Å, 2 Li at 2.93 Å and 5 Rb at 3.69 to 3.84 Å [1 more Rb at 4.37 Å]"}, "lowest_mixture_of_other_formulas": [{"formula": "RbLi2Sb", "space_group": "Pmmn", "share_of_atoms": 0.333, "formation_energy_eV_per_atom": -0.684, "structure_is_from": "OQMD"}, {"formula": "Rb8TiSb4", "space_group": "Fd-3m", "share_of_atoms": 0.323, "formation_energy_eV_per_atom": -0.571, "structure_is_by_analogy": true}, {"formula": "Ti10Sb7", "space_group": "P-31m", "share_of_atoms": 0.241, "formation_energy_eV_per_atom": -0.593, "structure_is_by_analogy": true}, {"formula": "RbSb", "space_group": "P2_1/c", "share_of_atoms": 0.103, "formation_energy_eV_per_atom": -0.569}], "energy_above_that_mixture_meV_per_atom": -59}, "structure": {"cell": {"a": 6.941, "b": 16.394, "c": 6.808}, "sites": [["Rb", "8j", 0.2254, 0.1756, 0], ["Li", "4a", 0, 0, 0.25], ["Ti", "4b", 0.5, 0, 0.25], ["Sb", "8j", 0.23, 0.41, 0]], "relaxed_in": "r²SCAN+rVV10", "before_relaxation": {"source": "a guess, made by putting other elements into another crystal's structure, and relaxing or resizing it with learned potentials", "space_group": "Ibam", "cell": {"a": 6.935, "b": 16.503, "c": 6.815}, "sites": [["Rb", "8j", 0.224, 0.1743, 0], ["Li", "4a", 0, 0, 0.25], ["Ti", "4b", 0.5, 0, 0.25], ["Sb", "8j", 0.2257, 0.411, 0]]}}, "notes_on_the_results": {"notes": ["The formation energy is relative to bcc Rb, bcc Li, ω-Ti (lower in r²SCAN+rVV10 than its usual form) and rhombohedral Sb.", "The relaxed crystal is itself among the listed phases, one built by analogy with a form of Rb₂LiAlSb₂."], "on_the_method": {"known_error": "On compounds with a large volume per atom in our tests, it missed measured formation enthalpies by 0.06 eV per atom and volumes by 1.7% on average. Its competing phases and elements may have used any of our builds. Put on one zero, their energies agreed within 0.13 meV per atom in nine of ten, but about one magnetic run in fifty ended in another state."}}, "run_times": {"relaxation_and_ground_state": ["The learned potential PET-MAD, first guess at the structure, which DFT may not use (12 atoms): 11 s on 4 vCPUs (Intel Xeon).", "r²SCAN+rVV10 single point, 2 runs (12 atoms): 12 s (72 k-points, light settings) and 18 s (32 k-points, spin-polarised) on 4 vCPUs (Intel Xeon).", "r²SCAN+rVV10 single point, 14 runs (spin-polarised): from 6 s (12 atoms, 72 k-points, light settings) to 34 s (48 atoms, 16 k-points, light settings) on 16 vCPUs, summing to 3.0 min.", "r²SCAN+rVV10 relaxation (12 atoms, 72 k-points, spin-polarised, 4 steps): 13 s on 16 vCPUs (AMD EPYC).", "r²SCAN+rVV10 single point with band energies, 3 runs (24 atoms, spin-polarised): from 26 s (25 k-points, bands at 10 k-points) to 1.7 min (64 k-points, bands at 65 k-points) on 16 vCPUs, summing to 2.8 min.", "r²SCAN+rVV10+SOC single point with band energies (24 atoms, 25 k-points, bands at 10 k-points): 48 s on 16 vCPUs (AMD EPYC).", "Together these used 1.9 vCPU-hours."]}}